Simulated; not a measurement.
{"formula": "CsVMoF6", "space_group": "Imma", "property": "refractive index and optical absorption", "method": {"name": "r²SCAN+U by independent particles, moved to HSE06's gap, without excitons, local fields, phonons or spin–orbit coupling", "program": "dft", "known_error": "We have no test on magnets, and in our tests on 54 other crystals with direct gaps over 1.2 eV, it missed the refractive index measured below the gap by 3% on average."}, "notes": ["In a magnet one shift for all transitions is crude, and those within an ion's own shell, which colour many such crystals, are missing.", "HSE06 can hold up moments and open a false gap in a compound that is really a metal, as many with one d electron or a mixed valence are.", "The onsets share the error of HSE06's gap. In our tests on 44 magnetic insulators of 3d metals, HSE06 missed the measured gap, mostly an edge of absorption, by 0.7 eV on average, and was usually too wide.", "Coordinates of k are in the reciprocal axes of the conventional cell.", "The remaining notes are on the crystal's structure and ground state.", "The gap in r²SCAN+U may be too narrow, but a U on Mo or W can also open a gap in a crystal that is really a metal.", "r²SCAN+U can choose the wrong magnetic order, or give one to a crystal that really has none."], "caution": "The crystal's structure or ground state is in some doubt; see the notes after the results.", "values": {"refractive_index_at_long_wavelengths": 1.55, "electronic_permittivity": 2.4, "refractive_index_at_589_nm": 1.57, "refractive_index_at_589_nm_by_polarisation": {"along a": 1.58, "along b": 1.55, "along c": 1.58}, "birefringence_at_long_wavelengths": 0.021, "birefringence_at_589_nm": 0.03, "abbe_number": null, "onset_of_direct_absorption_at_1_per_μm_eV": 2.82, "onset_above_band_gap_eV": 0.78, "onset_of_direct_absorption_at_10_per_μm_eV": 3.88, "direct_absorption_at_589_nm_per_μm": 0, "efficiency_of_an_ideal_solar_cell_0.5_μm_thick_by_direct_absorption_percent": 4.7}, "structure": {"cell": {"a": 7.591, "b": 7.647, "c": 10.742}, "sites": [["Cs", "4e", 0, 0.25, 0.6048], ["V", "4c", 0.25, 0.25, 0.25], ["Mo", "4a", 0, 0, 0], ["F", "4e", 0, 0.25, 0.3216], ["F", "4e", 0, 0.25, 0.9228], ["F", "16j", 0.2011, 0.0505, 0.1222]], "relaxed_in": "r²SCAN+U (U = 1 eV on V and 2.7 eV on Mo)", "starting_structure": "a calculated one from the Alexandria database"}, "ground_state": {"method": "r²SCAN+U", "program": "dft", "energy_above_hull_meV_per_atom": 18, "magnetic_order": "ferromagnetic", "kind_of_order_is_decided_in_this_method": false}, "notes_on_the_results": {"notes": ["Every transition is moved up by 0.89 eV, which makes the least direct gap 2.33 eV, as in HSE06. The band gap in HSE06 is 2.05 eV, and without a phonon or the flip of a spin nothing is absorbed between the two.", "The transition across r²SCAN+U's least direct gap, at the zone-boundary point k = (0, 0, 1), is forbidden or nearly so: its Kane energy 2|p|²/m is under 0.01 eV. No transition at that point up to 3.0 eV higher has a mean Kane energy of 1 eV.", "Direct absorption that is under 1 per μm, but can still matter in a thick piece, begins at the least direct gap of 2.33 eV.", "Some polarisation reaches 1 per μm at 2.74 eV, and each has done so by 3.16 eV. But they don't all reach it at once until 3.40 eV. By axis, it is first reached at 2.74 eV along a, 3.15 eV along b and 2.82 eV along c.", "Up to 9 eV, the mean ε₂, smoothed by 0.1 eV, has a peak of 0.62 at 3.9 eV.", "The mean index rises by 0.0296 from 656 to 486 nm, for an Abbe number of 19.3, which doesn't count, since the crystal absorbs at or near those wavelengths.", "Sunlight (AM1.5G) offers 13.6 mA/cm² above the band gap of 2.05 eV, of which a film 500 nm thick on a mirror, with no reflection at its front, absorbs 3.0 by direct transitions. With only the radiative loss of a perfect absorber with that gap, a film's efficiency would be 4.7%.", "The remaining notes are on the crystal's structure and ground state.", "The lowest calculated mixture of competing phases rests on the fitted energy of Mo, with which that metal's compounds are usually off by 0.1 eV for each of its atoms, and seldom by over 0.3. Alloys and other metal-rich compounds of Mo are left out in r²SCAN+U, and one of them might lower the mixture.", "The magnetic order is undecided, since the lowest states are too close to rank with confidence."]}, "run_times": {"this_property": ["HSE06 single point with band energies (18 atoms, 3×3×3 k-mesh, bands at 5 k-points, spin-polarised): 49 s on 16 vCPUs (Intel Xeon).", "r²SCAN+U single point with independent-particle optics (18 atoms, 128 k-points, 167 bands, k·p interpolation between the k-points, spin-polarised): 1.8 min on 16 vCPUs (Intel Xeon).", "r²SCAN+U single point with independent-particle optics (18 atoms, 128 k-points, 1 k-point for the optics, 45 empty bands, spin-polarised): 42 s on 16 vCPUs (Intel Xeon).", "Together these used 54 vCPU-minutes."]}}